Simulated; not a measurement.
{"material": "amorphous SiO₂/largely crystalline HfO₂ with an oxide layer of 75% Ti and 25% Mo", "family": "dipole layers between amorphous silica and largely crystalline hafnia", "design": {"dopant": "Ti", "codopant": "Mo", "share": 25}, "added_cations_1e14_per_cm2": {"Mo": 1.81, "Ti": 5.44}, "method": "Learned potentials made this structure. NEP89 quenched the two films, and PET-MAD relaxed them, and then, with every mass set to 25 u, melted the middle of the stack at 5000 K, held it at 3200 K for 4.5 ps, cooled it to 1400 K in 9 ps and then to 100 K, and relaxed it. r²SCAN at 500 eV (PAW, Γ point, dipole correction) then relaxed it for up to 12 steps, towards 0.12 eV/Å. Atoms tagged 0 stayed where the potentials put them, and those tagged 2 moved as one body. The undoped stacks' and crystalline oxides' values were calculated beforehand in the DFT code, with the same PAW files. A threshold shift is the vacuum step of a blank, which is the same stack with a layer of HfO₂, less this stack's.", "check_against_measurements": "This method missed its check: for six elements, differences between mean shifts were 0.32 V off, where 0.25 was allowed and predicting no change gives 0.44. That supports a large change's direction, and not its size. The other quantities are unchecked. No measured shift was compared for Mo. Measured with Ti alone, in other stacks: about +0.25 V for 1 nm of its oxide (Maeng et al., Applied Physics Letters 96, 082905, 2010).", "limits": "There is no silicon channel, gate metal or fixed charge, and the layer was put at the interface by hand. The potentials have no explicit long-range electrostatics. PET-MAD's energies favour large dipoles more than r²SCAN's do, so it probably exaggerates differences between layers. The slab's free faces can set its gap. The melt's height is fixed by an assumed volume for each oxide, which the added thickness mostly repeats.", "note": "This is one small glass. Its step scatters from glass to glass by 0.6 to 1.2 V, depending on the layer, so only the mean of many is a prediction. A state's shares are as the DFT code divides it among the atoms, and another division would give other shares.", "zero_of_the_shifts": "The blank only adds HfO₂ to HfO₂, which should shift nothing, yet its vacuum step lies 0.26 ± 0.05 V from that of the stack with no layer, for an unknown cause. So the zero of these shifts is unsure by about that much, and those from the blank were mostly more negative than the measured ones. This layer's mean shift is negative from the blank and positive from the stack with no layer, so the calculation doesn't show which way it moves a threshold.", "threshold_shift_of_all_cells_V": {"mean": -0.128, "standard_error": 0.061, "cells": 125, "mean_from_the_stack_with_no_layer": 0.131}, "r2SCAN": {"vacuum_step_hafnia_less_silica_eV": -1.581, "slab_gap_eV": 2.335, "highest_filled_state_shares": {"Si": 0.0, "O": 0.95, "Hf": 0.05, "Ti": 0.0, "Mo": 0.0}, "lowest_empty_state_shares": {"Si": 0.0, "O": 0.35, "Hf": 0.03, "Ti": 0.11, "Mo": 0.51}, "threshold_shift_V": 0.189, "largest_force_left_eV_per_angstrom": 0.078, "dopants": {"Mo": {"effective_coordination_number": 4.1, "oxygen_bond_angstrom": 1.819, "share_of_its_oxygens_on_Si": 0.0, "share_of_its_oxygens_on_Hf": 0.6}, "Ti": {"effective_coordination_number": 4.24, "oxygen_bond_angstrom": 1.865, "share_of_its_oxygens_on_Si": 0.17, "share_of_its_oxygens_on_Hf": 0.7}}, "Si_O_Si_bridges": 45, "oxygens_on_one_Si": 6, "O_O_bonds": 0}, "structure_from_the_learned_potentials": {"cell_angstrom": [10.5, 10.5, 29.0], "elements": "Si O O O O O O O O O Si Si O Si O O O O O Si O O Si Si Si O O Si O O O O O Si Si Si Si O O O Si O Si O O Si O Si O O O O O O O Si Si O O Si O Si Si O O Si O O O O O Si Hf Hf O Hf Hf O O O Hf O Hf O O O O O O O O O O O Hf Hf O O O O O O O O O O O Hf O O O Hf O Hf Hf O Hf O O Hf O Hf Hf O O Hf O O Hf O O Hf Hf O Hf O O O Hf O Hf O O Hf O O Ti Ti O Ti O O O O O O O Mo O Ti Ti O O Ti O Mo O O O O", "tags": "01001000000011111010000110011010001111010101011010101011001001100001111011121212221222222221112211222112122112121211121212221112211121211112122111111111111111111111111111", "positions_angstrom": [[1.001, 0.464, 6.027], [0.51, 9.136, 9.801], [0.733, 9.462, 5.4], [10.414, 1.648, 5.685], [2.725, 7.742, 10.094], [9.079, 9.995, 8.364], [3.467, 5.588, 7.239], [7.79, 6.24, 5.039], [2.524, 7.428, 5.414], [0.857, 7.606, 7.352], [3.625, 1.691, 6.49], [9.263, 5.832, 5.621], [10.392, 1.154, 9.829], [3.612, 8.973, 10.667], [6.0, 2.15, 12.703], [9.716, 3.244, 11.206], [7.566, 4.344, 12.185], [1.061, 4.887, 7.588], [3.611, 1.261, 12.759], [0.24, 6.236, 7.981], [2.949, 3.075, 6.977], [9.174, 3.035, 7.718], [0.988, 7.881, 5.749], [8.722, 4.541, 11.122], [2.533, 3.701, 10.988], [4.939, 6.402, 5.09], [7.831, 2.153, 5.66], [2.158, 0.9, 12.105], [0.39, 6.522, 9.546], [4.55, 7.909, 7.171], [4.866, 1.459, 10.293], [6.599, 3.22, 7.718], [0.977, 0.293, 7.632], [2.572, 4.368, 7.851], [9.196, 1.8, 10.681], [0.049, 10.371, 8.887], [0.554, 5.89, 12.283], [7.311, 9.048, 10.233], [10.41, 6.859, 5.029], [4.868, 8.491, 11.583], [3.802, 6.824, 6.206], [7.89, 2.162, 9.786], [9.294, 2.764, 6.095], [8.14, 4.713, 9.592], [5.089, 1.95, 5.823], [6.236, 7.953, 10.824], [2.715, 4.093, 9.424], [7.906, 3.385, 8.695], [1.892, 2.209, 11.146], [3.947, 0.714, 7.724], [8.787, 0.799, 11.882], [9.305, 6.053, 7.246], [2.555, 10.02, 11.31], [6.349, 5.993, 7.2], [1.662, 4.837, 11.75], [4.68, 2.088, 11.816], [7.565, 9.588, 8.694], [6.233, 4.165, 5.264], [0.949, 7.423, 11.908], [6.339, 5.727, 5.594], [6.504, 0.295, 8.469], [4.966, 0.49, 8.976], [1.126, 7.756, 10.324], [2.498, 0.951, 5.579], [7.126, 8.416, 7.675], [6.422, 2.822, 6.131], [9.533, 4.225, 5.369], [9.595, 5.773, 11.61], [5.779, 7.089, 9.51], [4.035, 3.584, 11.606], [4.416, 9.553, 9.412], [5.906, 7.376, 7.906], [1.983, 2.881, 19.949], [8.597, 2.982, 19.826], [1.525, 1.126, 19.153], [8.826, 7.027, 23.542], [3.456, 0.309, 18.672], [1.822, 8.281, 21.958], [3.39, 9.585, 20.26], [1.825, 0.307, 22.153], [3.574, 9.694, 22.442], [5.324, 8.282, 21.96], [8.812, 8.668, 16.027], [0.078, 5.877, 23.966], [3.574, 3.07, 23.913], [8.825, 5.555, 22.156], [0.075, 8.317, 23.915], [5.323, 3.031, 21.957], [7.071, 3.069, 23.912], [7.074, 8.32, 23.918], [3.576, 0.63, 23.966], [0.212, 9.572, 16.327], [3.601, 4.231, 20.276], [10.205, 7.108, 16.375], [3.575, 4.442, 22.442], [0.075, 9.692, 22.444], [6.77, 8.496, 16.691], [7.031, 4.165, 20.311], [0.075, 3.069, 23.911], [7.074, 0.63, 23.971], [1.825, 3.032, 21.957], [7.319, 9.288, 20.141], [10.47, 3.976, 20.072], [3.575, 5.88, 23.969], [3.527, 6.802, 19.803], [8.824, 8.282, 21.96], [5.327, 0.306, 22.152], [0.093, 0.056, 18.191], [1.788, 6.667, 17.895], [5.324, 5.556, 22.153], [8.79, 6.35, 18.721], [7.074, 9.692, 22.446], [9.172, 1.094, 19.196], [1.826, 7.027, 23.54], [5.408, 2.848, 19.885], [8.025, 0.664, 16.797], [7.333, 0.208, 18.744], [8.824, 0.305, 22.157], [5.98, 5.181, 14.147], [5.325, 1.777, 23.54], [5.064, 3.956, 18.178], [8.824, 1.778, 23.542], [5.324, 7.027, 23.542], [7.073, 5.881, 23.966], [8.612, 1.967, 14.406], [6.974, 3.458, 13.795], [8.939, 9.157, 18.131], [0.075, 0.63, 23.967], [1.826, 1.779, 23.54], [0.354, 6.823, 20.042], [0.092, 9.381, 20.155], [2.031, 8.052, 19.881], [7.073, 4.443, 22.442], [7.015, 1.629, 20.145], [0.076, 4.443, 22.441], [8.435, 3.291, 17.828], [6.266, 2.687, 15.776], [6.925, 7.133, 12.039], [9.014, 8.017, 19.856], [1.827, 5.557, 22.15], [0.061, 5.53, 18.511], [3.571, 8.321, 23.912], [8.824, 3.031, 21.958], [3.527, 5.419, 18.464], [4.752, 6.6, 17.182], [3.078, 1.742, 17.013], [9.538, 0.615, 13.506], [1.466, 8.127, 16.638], [2.97, 8.12, 15.768], [4.663, 2.803, 16.794], [4.478, 9.51, 17.367], [3.396, 4.031, 16.256], [1.892, 4.109, 18.368], [1.527, 2.911, 14.655], [3.695, 1.755, 20.093], [0.309, 5.704, 13.875], [8.21, 6.961, 14.818], [5.006, 8.134, 16.369], [1.891, 9.275, 18.14], [8.107, 2.397, 16.275], [9.65, 5.606, 15.23], [0.86, 0.649, 13.049], [0.324, 4.576, 16.494], [6.627, 6.773, 13.793], [0.408, 1.838, 16.905], [1.577, 3.097, 16.313], [8.453, 4.267, 15.196], [5.4, 1.31, 18.24], [8.927, 9.641, 14.308], [5.394, 7.948, 14.576]]}, "structure_after_r2SCAN": {"cell_angstrom": [10.5, 10.5, 29.0], "elements": "Si O O O O O O O O O Si Si O Si O O O O O Si O O Si Si Si O O Si O O O O O Si Si Si Si O O O Si O Si O O Si O Si O O O O O O O Si Si O O Si O Si Si O O Si O O O O O Si Hf Hf O Hf Hf O O O Hf O Hf O O O O O O O O O O O Hf Hf O O O O O O O O O O O Hf O O O Hf O Hf Hf O Hf O O Hf O Hf Hf O O Hf O O Hf O O Hf Hf O Hf O O O Hf O Hf O O Hf O O Ti Ti O Ti O O O O O O O Mo O Ti Ti O O Ti O Mo O O O O", "tags": "01001000000011111010000110011010001111010101011010101011001001100001111011121212221222222221112211222112122112121211121212221112211121211112122111111111111111111111111111", "positions_angstrom": [[1.001, 0.464, 6.027], [0.545, 9.142, 9.793], [0.733, 9.462, 5.4], [10.414, 1.648, 5.685], [2.761, 7.74, 10.068], [9.079, 9.995, 8.364], [3.467, 5.588, 7.239], [7.79, 6.24, 5.039], [2.524, 7.428, 5.414], [0.857, 7.606, 7.352], [3.625, 1.691, 6.49], [9.263, 5.832, 5.621], [10.43, 1.151, 9.814], [3.659, 8.949, 10.673], [6.092, 2.183, 12.738], [9.803, 3.243, 11.158], [7.685, 4.324, 12.199], [1.061, 4.887, 7.588], [3.725, 1.254, 12.759], [0.24, 6.236, 7.981], [2.949, 3.075, 6.977], [9.174, 3.035, 7.718], [0.988, 7.881, 5.749], [8.813, 4.54, 11.108], [2.629, 3.691, 10.971], [4.939, 6.402, 5.09], [7.831, 2.153, 5.66], [2.274, 0.9, 12.11], [0.397, 6.53, 9.546], [4.55, 7.909, 7.171], [4.924, 1.472, 10.296], [6.599, 3.22, 7.718], [0.977, 0.293, 7.632], [2.572, 4.368, 7.851], [9.245, 1.805, 10.663], [0.055, 10.363, 8.878], [0.676, 5.894, 12.262], [7.323, 9.04, 10.232], [10.41, 6.859, 5.029], [4.906, 8.445, 11.586], [3.802, 6.824, 6.206], [7.918, 2.167, 9.799], [9.294, 2.764, 6.095], [8.183, 4.712, 9.598], [5.089, 1.95, 5.823], [6.278, 7.918, 10.829], [2.779, 4.078, 9.41], [7.906, 3.385, 8.695], [1.988, 2.2, 11.147], [3.947, 0.714, 7.724], [8.868, 0.811, 11.884], [9.305, 6.053, 7.246], [2.618, 10.001, 11.335], [6.349, 5.993, 7.2], [1.768, 4.847, 11.706], [4.782, 2.1, 11.824], [7.565, 9.588, 8.694], [6.233, 4.165, 5.264], [1.012, 7.438, 11.89], [6.339, 5.727, 5.594], [6.504, 0.295, 8.469], [4.973, 0.497, 8.976], [1.164, 7.76, 10.301], [2.498, 0.951, 5.579], [7.126, 8.416, 7.675], [6.422, 2.822, 6.131], [9.533, 4.225, 5.369], [9.692, 5.745, 11.658], [5.799, 7.073, 9.511], [4.123, 3.587, 11.606], [4.44, 9.56, 9.424], [5.906, 7.376, 7.906], [2.369, 2.904, 19.945], [8.992, 2.982, 19.843], [1.894, 1.155, 19.145], [9.221, 7.025, 23.542], [3.814, 0.333, 18.675], [2.217, 8.28, 21.958], [3.759, 9.595, 20.246], [2.22, 0.305, 22.152], [3.97, 9.692, 22.442], [5.719, 8.28, 21.96], [9.153, 8.655, 16.026], [0.473, 5.876, 23.966], [3.969, 3.069, 23.913], [9.22, 5.553, 22.156], [0.47, 8.315, 23.914], [5.718, 3.029, 21.956], [7.466, 3.068, 23.912], [7.469, 8.318, 23.917], [3.971, 0.629, 23.966], [0.555, 9.579, 16.285], [3.987, 4.245, 20.282], [10.545, 7.118, 16.364], [3.97, 4.44, 22.441], [0.47, 9.69, 22.444], [7.131, 8.582, 16.721], [7.418, 4.161, 20.307], [0.47, 3.067, 23.911], [7.469, 0.628, 23.971], [2.22, 3.03, 21.956], [7.719, 9.32, 20.156], [10.861, 3.994, 20.088], [3.97, 5.878, 23.969], [3.863, 6.82, 19.836], [9.219, 8.28, 21.96], [5.722, 0.304, 22.152], [0.462, 0.122, 18.132], [2.142, 6.698, 17.898], [5.719, 5.554, 22.153], [9.168, 6.395, 18.703], [7.469, 9.69, 22.446], [9.563, 1.114, 19.205], [2.221, 7.025, 23.54], [5.794, 2.85, 19.889], [8.464, 0.763, 16.836], [7.716, 0.219, 18.739], [9.219, 0.304, 22.157], [6.28, 5.155, 14.26], [5.72, 1.775, 23.54], [5.408, 3.963, 18.188], [9.22, 1.776, 23.541], [5.719, 7.025, 23.542], [7.468, 5.879, 23.966], [8.818, 1.998, 14.38], [7.197, 3.397, 13.814], [9.314, 9.195, 18.123], [0.47, 0.628, 23.967], [2.221, 1.777, 23.54], [0.719, 6.832, 20.053], [0.478, 9.395, 20.153], [2.376, 8.088, 19.868], [7.468, 4.441, 22.441], [7.407, 1.64, 20.134], [0.471, 4.441, 22.441], [8.878, 3.378, 17.85], [6.618, 2.695, 15.834], [7.012, 7.092, 12.015], [9.397, 8.053, 19.853], [2.222, 5.555, 22.15], [0.421, 5.548, 18.528], [3.966, 8.319, 23.912], [9.219, 3.03, 21.958], [3.902, 5.461, 18.493], [5.15, 6.647, 17.246], [3.432, 1.771, 17.028], [9.68, 0.621, 13.483], [1.822, 8.14, 16.619], [3.333, 8.113, 15.775], [5.006, 2.815, 16.814], [4.795, 9.566, 17.307], [3.749, 4.039, 16.221], [2.276, 4.141, 18.365], [1.863, 2.94, 14.652], [4.071, 1.773, 20.093], [0.562, 5.712, 13.866], [8.516, 6.954, 14.826], [5.377, 8.166, 16.388], [2.237, 9.311, 18.113], [8.482, 2.492, 16.306], [9.943, 5.621, 15.249], [0.995, 0.673, 13.082], [0.689, 4.614, 16.492], [6.918, 6.723, 13.806], [0.774, 1.879, 16.887], [1.946, 3.159, 16.305], [8.766, 4.269, 15.194], [5.776, 1.301, 18.251], [9.125, 9.65, 14.319], [5.738, 7.929, 14.599]]}, "run_times": ["melt and quench of 2 cells with the learned potential PET-MAD, 64 runs (170 atoms): 2,052 to 5,872 s each on 4 vCPUs (AMD EPYC, Intel Xeon).", "r²SCAN relaxation, 127 runs (170 atoms): 117 to 719 s each on 16 vCPUs (AMD EPYC, Intel Xeon).", "HSE06 single point, 4 runs (170 atoms): 478 to 1,026 s each on 16 vCPUs (AMD EPYC, Intel Xeon)."]}